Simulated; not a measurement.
{"series": "Core levels after adsorption of TaF5 on hydroxylated crystalline oxides", "what_changes": "the oxide", "about": "These values are gathered from the members' own records, and the series may have further members that aren't given here. A pair of members is compared in the methods that have both. The methods disagree on it if two put it in opposite orders, each by more than any stated margin, and it's otherwise too close to tell if one is within that margin. Signs are counted likewise. A percentage is null where the mean size is within the margin. Agreement between methods doesn't show that they're right.", "quantities": [{"quantity": "Ta 4f7/2 binding energy from the clean face's vacuum level, in eV", "methods_and_checks": ["Plane-wave PAW DFT in VASP 6.6.1, as the difference of total energies with and without a core hole, corrected on a surface for the hole's periodic images. Each functional takes the same structure, which r²SCAN+rVV10 in our DFT code relaxed, mostly from a learned potential's proposal. Each element's binding energies are tied to one measured line, so the functionals' agreement on their size shows little, and it's their changes between members that test them. The runs have a frozen core, and on our test molecules r²SCAN's 2p shifts of Al, Si, P and S were on average 6 to 7% larger than all-electron PySCF's, by up to 0.6 eV, and some metals' were off by as large a share or more. A small shift whose initial- and final-state parts nearly cancel can be off by a larger one. A member with unlike atoms of an element gives the sort that its note names. Unless the quantity names an element, that atom can be of another element from one member to the next, as the one that binds comes first. Outside metals each face has its own zero, its vacuum level, so a change of binding energy between faces includes that of their potentials, and spectra wouldn't show it as it stands. Members can differ in their site and coverage, and their own records have the known errors."], "members": [{"member": "hydroxylated α-Al₂O₃(0001), with 15.3 bridging OH per nm²", "note": "4f7/2 of Ta in TaF5, bonded to 5 F, and to O of the surface; its own record has a doubt; its sort is unchecked against measurements. Its energy was slow to settle, probably as electrons drifted into a level that the hole pulls down, so every functional's value may include some or all of that transfer. Its values, but for PBEsol's, are from a second start, which stops sooner, with less transfer of electrons, and where a transfer is real the first may be the better.", "r²SCAN": 32.75, "HSE06": 32.97, "PBEsol": 32.0}, {"member": "α-cristobalite SiO₂(101) with 4.9 single silanols per nm²", "note": "4f7/2 of Ta in TaF5, bonded to 5 F, and to O of the surface; its own record has a doubt; its sort is unchecked against measurements. Its energy was slow to settle, probably as electrons drifted into a level that the hole pulls down, so every functional's value may include some or all of that transfer.", "r²SCAN": 34.66, "HSE06": 34.84, "PBEsol": 33.94}, {"member": "hydroxylated monoclinic HfO₂(-111), with 2.3 terminal OH and 2.3 bridging OH per nm²", "note": "4f7/2 of Ta in TaF5, bonded to 5 F, and to 2 O of the surface; its own record has a doubt; its sort is unchecked against measurements", "r²SCAN": 32.81, "HSE06": 32.95, "PBEsol": 32.15}], "agreement": {"margin": 0.1, "all methods": {"on_each_member's_sign": {"agree": 3, "disagree": 0}, "on_each_pair's_order": {"agree": 2, "disagree": 0, "too_close_to_tell": 1}}, "HSE06 against r²SCAN": {"on_each_member's_sign": {"agree": 3, "disagree": 0}, "on_each_pair's_order": {"agree": 2, "disagree": 0, "too_close_to_tell": 1}, "mean_difference": 0.18, "mean_absolute_difference_as_percent_of_the_mean_size": 0.5, "mean_absolute_difference_in_changes_between_members_as_percent_of_their_mean_size": 4.2}, "PBEsol against r²SCAN": {"on_each_member's_sign": {"agree": 3, "disagree": 0}, "on_each_pair's_order": {"agree": 2, "disagree": 0, "too_close_to_tell": 1}, "mean_difference": -0.71, "mean_absolute_difference_as_percent_of_the_mean_size": 2.1, "mean_absolute_difference_in_changes_between_members_as_percent_of_their_mean_size": 4.7}}}, {"quantity": "shift from free TaF5's Ta bonded to 5 F, in eV", "methods_and_checks": ["Plane-wave PAW DFT in VASP 6.6.1, as the difference of total energies with and without a core hole, corrected on a surface for the hole's periodic images. Each functional takes the same structure, which r²SCAN+rVV10 in our DFT code relaxed, mostly from a learned potential's proposal. Each element's binding energies are tied to one measured line, so the functionals' agreement on their size shows little, and it's their changes between members that test them. The runs have a frozen core, and on our test molecules r²SCAN's 2p shifts of Al, Si, P and S were on average 6 to 7% larger than all-electron PySCF's, by up to 0.6 eV, and some metals' were off by as large a share or more. A small shift whose initial- and final-state parts nearly cancel can be off by a larger one. A member with unlike atoms of an element gives the sort that its note names. Unless the quantity names an element, that atom can be of another element from one member to the next, as the one that binds comes first. Outside metals each face has its own zero, its vacuum level, so a change of binding energy between faces includes that of their potentials, and spectra wouldn't show it as it stands. Members can differ in their site and coverage, and their own records have the known errors."], "members": [{"member": "hydroxylated α-Al₂O₃(0001), with 15.3 bridging OH per nm²", "note": "4f7/2 of Ta in TaF5, bonded to 5 F, and to O of the surface; counted from free TaF5's Ta bonded to 5 F; its own record has a doubt; its sort is unchecked against measurements. Its energy was slow to settle, probably as electrons drifted into a level that the hole pulls down, so every functional's value may include some or all of that transfer. Its values, but for PBEsol's, are from a second start, which stops sooner, with less transfer of electrons, and where a transfer is real the first may be the better.", "r²SCAN": -3.23, "HSE06": -3.16, "PBEsol": -3.34}, {"member": "α-cristobalite SiO₂(101) with 4.9 single silanols per nm²", "note": "4f7/2 of Ta in TaF5, bonded to 5 F, and to O of the surface; counted from free TaF5's Ta bonded to 5 F; its own record has a doubt; its sort is unchecked against measurements. Its energy was slow to settle, probably as electrons drifted into a level that the hole pulls down, so every functional's value may include some or all of that transfer.", "r²SCAN": -1.32, "HSE06": -1.3, "PBEsol": -1.39}, {"member": "hydroxylated monoclinic HfO₂(-111), with 2.3 terminal OH and 2.3 bridging OH per nm²", "note": "4f7/2 of Ta in TaF5, bonded to 5 F, and to 2 O of the surface; counted from free TaF5's Ta bonded to 5 F; its own record has a doubt; its sort is unchecked against measurements", "r²SCAN": -3.17, "HSE06": -3.18, "PBEsol": -3.18}], "agreement": {"margin": 0.1, "all methods": {"on_each_member's_sign": {"agree": 3, "disagree": 0}, "on_each_pair's_order": {"agree": 2, "disagree": 0, "too_close_to_tell": 1}}, "HSE06 against r²SCAN": {"on_each_member's_sign": {"agree": 3, "disagree": 0}, "on_each_pair's_order": {"agree": 2, "disagree": 0, "too_close_to_tell": 1}, "mean_difference": 0.0267, "mean_absolute_difference_as_percent_of_the_mean_size": 1.3, "mean_absolute_difference_in_changes_between_members_as_percent_of_their_mean_size": 4.2}, "PBEsol against r²SCAN": {"on_each_member's_sign": {"agree": 3, "disagree": 0}, "on_each_pair's_order": {"agree": 2, "disagree": 0, "too_close_to_tell": 1}, "mean_difference": -0.0633, "mean_absolute_difference_as_percent_of_the_mean_size": 2.5, "mean_absolute_difference_in_changes_between_members_as_percent_of_their_mean_size": 5.2}}}, {"quantity": "F 1s binding energy from the clean face's vacuum level, in eV", "methods_and_checks": ["Plane-wave PAW DFT in VASP 6.6.1, as the difference of total energies with and without a core hole, corrected on a surface for the hole's periodic images. Each functional takes the same structure, which r²SCAN+rVV10 in our DFT code relaxed, mostly from a learned potential's proposal. Each element's binding energies are tied to one measured line, so the functionals' agreement on their size shows little, and it's their changes between members that test them. The runs have a frozen core, and on our test molecules r²SCAN's 2p shifts of Al, Si, P and S were on average 6 to 7% larger than all-electron PySCF's, by up to 0.6 eV, and some metals' were off by as large a share or more. A small shift whose initial- and final-state parts nearly cancel can be off by a larger one. A member with unlike atoms of an element gives the sort that its note names. Unless the quantity names an element, that atom can be of another element from one member to the next, as the one that binds comes first. Outside metals each face has its own zero, its vacuum level, so a change of binding energy between faces includes that of their potentials, and spectra wouldn't show it as it stands. Members can differ in their site and coverage, and their own records have the known errors."], "members": [{"member": "hydroxylated α-Al₂O₃(0001), with 15.3 bridging OH per nm²", "note": "1s of F in TaF5, bonded to Ta; its sort is unchecked against measurements", "r²SCAN": 690.22, "HSE06": 690.19, "PBEsol": 690.17}, {"member": "α-cristobalite SiO₂(101) with 4.9 single silanols per nm²", "note": "1s of F in TaF5, bonded to Ta; the mean of 4 at 691.60 and 1 at 692.31 in r²SCAN; its sort is unchecked against measurements", "r²SCAN": 691.74, "HSE06": 691.74, "PBEsol": 691.68}, {"member": "hydroxylated monoclinic HfO₂(-111), with 2.3 terminal OH and 2.3 bridging OH per nm²", "note": "1s of F in TaF5, bonded to Ta, and to Hf of the surface; the mean of 1 at 690.09 and 1 at 690.80 in r²SCAN; its own record has a doubt; its sort is unchecked against measurements", "r²SCAN": 690.44, "HSE06": 690.43, "PBEsol": 690.39}], "agreement": {"margin": 0.1, "all methods": {"on_each_member's_sign": {"agree": 3, "disagree": 0}, "on_each_pair's_order": {"agree": 3, "disagree": 0}}, "HSE06 against r²SCAN": {"on_each_member's_sign": {"agree": 3, "disagree": 0}, "on_each_pair's_order": {"agree": 3, "disagree": 0}, "mean_difference": -0.0133, "mean_absolute_difference_as_percent_of_the_mean_size": 0.0, "mean_absolute_difference_in_changes_between_members_as_percent_of_their_mean_size": 2.0}, "PBEsol against r²SCAN": {"on_each_member's_sign": {"agree": 3, "disagree": 0}, "on_each_pair's_order": {"agree": 3, "disagree": 0}, "mean_difference": -0.0533, "mean_absolute_difference_as_percent_of_the_mean_size": 0.0, "mean_absolute_difference_in_changes_between_members_as_percent_of_their_mean_size": 0.7}}}, {"quantity": "shift from free TaF5's F bonded to Ta, in eV", "methods_and_checks": ["Plane-wave PAW DFT in VASP 6.6.1, as the difference of total energies with and without a core hole, corrected on a surface for the hole's periodic images. Each functional takes the same structure, which r²SCAN+rVV10 in our DFT code relaxed, mostly from a learned potential's proposal. Each element's binding energies are tied to one measured line, so the functionals' agreement on their size shows little, and it's their changes between members that test them. The runs have a frozen core, and on our test molecules r²SCAN's 2p shifts of Al, Si, P and S were on average 6 to 7% larger than all-electron PySCF's, by up to 0.6 eV, and some metals' were off by as large a share or more. A small shift whose initial- and final-state parts nearly cancel can be off by a larger one. A member with unlike atoms of an element gives the sort that its note names. Unless the quantity names an element, that atom can be of another element from one member to the next, as the one that binds comes first. Outside metals each face has its own zero, its vacuum level, so a change of binding energy between faces includes that of their potentials, and spectra wouldn't show it as it stands. Members can differ in their site and coverage, and their own records have the known errors."], "members": [{"member": "hydroxylated α-Al₂O₃(0001), with 15.3 bridging OH per nm²", "note": "1s of F in TaF5, bonded to Ta; counted from free TaF5's F bonded to Ta (the mean of 5 such atoms, at 693.10 eV in r²SCAN, which lie from 692.56 to 693.46); its sort is unchecked against measurements", "r²SCAN": -2.88, "HSE06": -2.93, "PBEsol": -2.91}, {"member": "α-cristobalite SiO₂(101) with 4.9 single silanols per nm²", "note": "1s of F in TaF5, bonded to Ta; the mean of 4 at -1.50 and 1 at -0.79 in r²SCAN; counted from free TaF5's F bonded to Ta (the mean of 5 such atoms, at 693.10 eV in r²SCAN, which lie from 692.56 to 693.46); its sort is unchecked against measurements", "r²SCAN": -1.36, "HSE06": -1.38, "PBEsol": -1.4}, {"member": "hydroxylated monoclinic HfO₂(-111), with 2.3 terminal OH and 2.3 bridging OH per nm²", "note": "1s of F in TaF5, bonded to Ta, and to Hf of the surface; the mean of 1 at -3.01 and 1 at -2.30 in r²SCAN; counted from free TaF5's F bonded to Ta (the mean of 5 such atoms, at 693.10 eV in r²SCAN, which lie from 692.56 to 693.46); its own record has a doubt; its sort is unchecked against measurements", "r²SCAN": -2.66, "HSE06": -2.69, "PBEsol": -2.69}], "agreement": {"margin": 0.1, "all methods": {"on_each_member's_sign": {"agree": 3, "disagree": 0}, "on_each_pair's_order": {"agree": 3, "disagree": 0}}, "HSE06 against r²SCAN": {"on_each_member's_sign": {"agree": 3, "disagree": 0}, "on_each_pair's_order": {"agree": 3, "disagree": 0}, "mean_difference": -0.0333, "mean_absolute_difference_as_percent_of_the_mean_size": 1.4, "mean_absolute_difference_in_changes_between_members_as_percent_of_their_mean_size": 2.0}, "PBEsol against r²SCAN": {"on_each_member's_sign": {"agree": 3, "disagree": 0}, "on_each_pair's_order": {"agree": 3, "disagree": 0}, "mean_difference": -0.0333, "mean_absolute_difference_as_percent_of_the_mean_size": 1.4, "mean_absolute_difference_in_changes_between_members_as_percent_of_their_mean_size": 0.7}}}, {"quantity": "shift from the substrate's own line, of a surface atom that the species has changed, in eV", "methods_and_checks": ["Plane-wave PAW DFT in VASP 6.6.1, as the difference of total energies with and without a core hole, corrected on a surface for the hole's periodic images. Each functional takes the same structure, which r²SCAN+rVV10 in our DFT code relaxed, mostly from a learned potential's proposal. Each element's binding energies are tied to one measured line, so the functionals' agreement on their size shows little, and it's their changes between members that test them. The runs have a frozen core, and on our test molecules r²SCAN's 2p shifts of Al, Si, P and S were on average 6 to 7% larger than all-electron PySCF's, by up to 0.6 eV, and some metals' were off by as large a share or more. A small shift whose initial- and final-state parts nearly cancel can be off by a larger one. A member with unlike atoms of an element gives the sort that its note names. Unless the quantity names an element, that atom can be of another element from one member to the next, as the one that binds comes first. Outside metals each face has its own zero, its vacuum level, so a change of binding energy between faces includes that of their potentials, and spectra wouldn't show it as it stands. Members can differ in their site and coverage, and their own records have the known errors."], "members": [{"member": "hydroxylated α-Al₂O₃(0001), with 15.3 bridging OH per nm²", "note": "1s of surface O bonded to H and Al, and to Ta of the species; its sort is unchecked against measurements", "r²SCAN": 2.24, "HSE06": 2.32, "PBEsol": 2.08}, {"member": "α-cristobalite SiO₂(101) with 4.9 single silanols per nm²", "note": "1s of surface O bonded to H and Si, and to Ta of the species; its sort is unchecked against measurements", "r²SCAN": 1.8, "HSE06": 1.87, "PBEsol": 1.71}, {"member": "hydroxylated monoclinic HfO₂(-111), with 2.3 terminal OH and 2.3 bridging OH per nm²", "note": "4f7/2 of surface Hf bonded to 6 O, and to F of the species; its own record has a doubt; its sort is unchecked against measurements", "r²SCAN": 0.4, "HSE06": 0.43, "PBEsol": 0.37}], "agreement": {"margin": 0.1, "all methods": {"on_each_member's_sign": {"agree": 3, "disagree": 0}, "on_each_pair's_order": {"agree": 3, "disagree": 0}}, "HSE06 against r²SCAN": {"on_each_member's_sign": {"agree": 3, "disagree": 0}, "on_each_pair's_order": {"agree": 3, "disagree": 0}, "mean_difference": 0.06, "mean_absolute_difference_as_percent_of_the_mean_size": 4.1, "mean_absolute_difference_in_changes_between_members_as_percent_of_their_mean_size": 2.7}, "PBEsol against r²SCAN": {"on_each_member's_sign": {"agree": 3, "disagree": 0}, "on_each_pair's_order": {"agree": 3, "disagree": 0}, "mean_difference": -0.0933, "mean_absolute_difference_as_percent_of_the_mean_size": 6.3, "mean_absolute_difference_in_changes_between_members_as_percent_of_their_mean_size": 7.1}}}]}